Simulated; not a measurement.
{"formula": "Gd2Rh5B4", "space_group": "Fmmm", "property": "relaxed structure and formation energy", "method": {"name": "r²SCAN", "program": "dft", "known_error": "On alloys and other crystals with few anions or none in our tests, it missed measured formation enthalpies by 0.05 eV per atom and volumes by 1.5% on average. Its competing phases and elements may have used any of our builds. Put on one zero, their energies agreed within 0.13 meV per atom in nine of ten, but about one magnetic run in fifty ended in another state."}, "notes": ["A learned potential took the relaxation's first steps, and DFT finished it. No distortion of lower symmetry was looked for, except any that an order of spins or orbitals brings, so the crystal may be unstable against one.", "The hull is built from a list of measured and predicted phases of these elements, in the same method. Most of those were relaxed by a learned potential and then loosely by DFT, which in a few left the potential's cell as it was.", "In our tests the cohesive energies of 22 transition metals missed by 0.4 eV per atom on average, and a compound carries its elements' errors in proportion.", "The states at the Fermi level are averaged over about 0.1 eV.", "A label such as Rh1 counts that element's sites, in the structure's order.", "The formation energy is relative to ferromagnetic hcp Gd, fcc Rh and α-rhombohedral B.", "Our list of phases has no other structure of this formula, so none was compared.", "r²SCAN can choose the wrong magnetic order in a metal."], "values": {"formation_energy_eV_per_atom": -0.768, "energy_above_hull_meV_per_atom": 0, "cohesive_energy_eV_per_atom": 6.22, "band_gap_eV": 0.0, "states_at_fermi_level_per_eV_per_atom": 0.28, "unenhanced_sommerfeld_coefficient_mJ_per_K2_per_mol_of_atoms": 0.65, "density_g_per_cm3": 9.67, "volume_Å3_per_atom": 13.62, "magnetic_order": "ferromagnetic", "kind_of_order_is_decided_in_this_method": true, "net_moment_μB_per_formula_unit": 14.61, "dimensions_of_bonding": 3, "is_polar": false, "nearest_neighbours_Å": {"Rh–B": 2.11, "Gd–B": 2.96}, "neighbours": {"Gd": "8 B (2 at 2.96, 4 at 3.13 and 2 at 3.35 Å), 10 Rh (4 at 3.04, 2 at 3.17 and 4 at 3.23 Å) and 3 Gd (1 at 3.24 and 2 at 3.63 Å)", "Rh1": "4 B at 2.14 Å, 4 Rh at 2.79 Å and 4 Gd at 3.17 Å", "Rh2": "4 B at 2.21 Å, 6 Rh (2 at 2.72, 2 at 2.79 and 2 at 2.82 Å) and 4 Gd at 3.23 Å", "Rh3": "4 B at 2.11 Å, 4 Rh (2 at 2.72 and 2 at 2.82 Å) and 4 Gd at 3.04 Å", "B": "5 Rh (2 at 2.11, 1 at 2.14 and 2 at 2.21 Å) and 3 Gd (1 at 2.96 and 2 at 3.13 Å)"}, "lowest_mixture_of_other_formulas": [{"formula": "GdRh3B2", "space_group": "P6/mmm", "share_of_atoms": 0.545, "formation_energy_eV_per_atom": -0.748, "structure_is_from": "the Materials Project"}, {"formula": "GdRh3B", "space_group": "Pm-3m", "share_of_atoms": 0.303, "formation_energy_eV_per_atom": -0.792, "structure_is_from": "the Materials Project"}, {"formula": "GdB4", "space_group": "P4/mbm", "share_of_atoms": 0.151, "formation_energy_eV_per_atom": -0.646, "structure_is_from": "the Materials Project"}], "energy_above_that_mixture_meV_per_atom": -22}, "structure": {"cell": {"a": 5.444, "b": 9.757, "c": 11.285}, "sites": [["Gd", "8i", 0, 0, 0.3566], ["Rh", "4a", 0, 0, 0], ["Rh", "8e", 0.25, 0.25, 0], ["Rh", "8f", 0.25, 0.25, 0.25], ["B", "16m", 0, 0.1574, 0.132]], "relaxed_in": "r²SCAN", "before_relaxation": {"source": "a calculated one, made by putting other elements into a structure from the Materials Project or the Crystallography Open Database and relaxing it with the learned potential PET-OMat", "space_group": "Fmmm", "cell": {"a": 5.455, "b": 9.804, "c": 11.341}, "sites": [["Gd", "8i", 0, 0, 0.3569], ["Rh", "4a", 0, 0, 0], ["Rh", "8e", 0.25, 0.25, 0], ["Rh", "8f", 0.25, 0.25, 0.25], ["B", "16m", 0, 0.1562, 0.1322]]}}, "notes_on_the_results": {"notes": ["The relaxed crystal is itself among the listed phases, one built by analogy with a form of La₂Rh₅B₄.", "Its electrons could fill whole bands, but these overlap the next by at least 1.34 eV."]}, "run_times": {"relaxation_and_ground_state": ["The learned potential PET-OMat, first guess at the structure, which DFT may not use (11 atoms): 14 s on 4 vCPUs (AMD EPYC).", "r²SCAN single point, 5 runs (11 atoms, spin-polarised): from 26 s (256 k-points, light settings) to 41 s (768 k-points) on 4 vCPUs, summing to 2.8 min.", "r²SCAN single point, 13 runs (spin-polarised): from 12 s (22 atoms, 120 k-points, light settings) to 4.0 min (44 atoms, 192 k-points) on 16 vCPUs, summing to 9.2 min.", "r²SCAN relaxation (11 atoms, 256 k-points, spin-polarised, 5 steps): 49 s on 4 vCPUs (AMD EPYC).", "r²SCAN relaxation (44 atoms, 96 k-points, spin-polarised, 5 steps): 1.8 min on 16 vCPUs (Intel Xeon).", "r²SCAN single point with band energies (11 atoms, 768 k-points, bands at 258 k-points, spin-polarised): 2.1 min on 4 vCPUs (Intel Xeon 6975P-C).", "Together these used 3.3 vCPU-hours."]}}